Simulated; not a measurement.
{"formula": "C11H18INO", "space_group": "P-1", "property": "orbital make-up of the electronic states", "method": {"name": "r²SCAN+rVV10, with Löwdin's projections of the states", "program": "our DFT code", "known_error": "In our tests on 61 crystals, our DFT code and VASP agreed within 0.05 eV on a centre and 1 point on a share nine times in ten, but another choice of orbitals often changes a share by 10 to 60% of itself, and typically moves a centre by 0.1 eV, or by 0.3 for an early metal's d and 0.7 for a metal's p."}, "notes": ["Our DFT code projects the states on free atoms' orbitals, made orthogonal by Löwdin's method, and our own script averages over energy, so counts and shares are approximate.", "A shell's centre is the mean energy of the middle 80% of its filled states, over all its element's atoms, and its marks are the means around their 10% and 90% points. Its count includes its share of the bonds, so a formally empty shell has one too.", "Energies are from the valence-band top, and states are counted down to −12 eV. A shell may have gaps between its marks, so its centre is a mean and needn't be a level. Weight in a distant band can pull a mark far out, and the centre too.", "The shares of the highest filled and the lowest empty state are means over any states that are degenerate with them. Those within 0.3 eV can differ, since a flatter band nearby can outweigh that state.", "The rest of the states lies in shells that aren't named, such as most elements' outer s, or in no orbital, as between the atoms.", "These states are calculated without spin–orbit coupling, which would split I 5p.", "The remaining notes are on the crystal's structure and ground state.", "In a crystal of molecules, the gap in r²SCAN+rVV10 was typically 35 to 45% narrower than by G₀W₀ in our tests.", "With spin–orbit coupling a gap in r²SCAN+rVV10 is usually too narrow, so it needn't be nearer the real one than the gap without."], "caution": "Some of these results are doubtful; see the notes after them.", "values": {"filled_shells": {"C 2p": {"electrons_per_atom": 2.9, "centre_eV": -5.23, "lower_mark_eV": -9.1, "upper_mark_eV": -1.8}, "H 1s": {"electrons_per_atom": 0.6, "centre_eV": -5.72, "lower_mark_eV": -9.3, "upper_mark_eV": -3.5}, "O 2p": {"electrons_per_atom": 4.7, "centre_eV": -4.31, "lower_mark_eV": -8.9, "upper_mark_eV": -1.7}, "N 2p": {"electrons_per_atom": 2.9, "centre_eV": -7.38, "lower_mark_eV": -10.8, "upper_mark_eV": -4.3}, "I 5p": {"electrons_per_atom": 5.7, "centre_eV": -0.53, "lower_mark_eV": -0.9, "upper_mark_eV": -0.1}}, "shares_within_0.3_eV_of_the_valence_band_top_percent": {"I 5p": 95, "C 2p": 3, "H 1s": 1, "the rest": 1}, "shares_within_0.3_eV_of_the_conduction_band_bottom_percent": {"C 2p": 88, "H 1s": 3, "the rest": 8}, "shares_of_the_highest_filled_state_percent": {"I 5p": 93, "C 2p": 5, "the rest": 1}, "shares_of_the_lowest_empty_state_percent": {"C 2p": 86, "H 1s": 4, "the rest": 9}}, "structure": {"cell": {"a": 7.537, "b": 7.66, "c": 10.82, "alpha": 82.93, "beta": 83.61, "gamma": 70.5}, "sites": [["C", "2i", 0.0175, 0.3778, 0.203], ["C", "2i", 0.0534, 0.6944, 0.8847], ["C", "2i", 0.068, 0.2092, 0.0217], ["C", "2i", 0.1805, 0.9458, 0.3405], ["C", "2i", 0.2102, 0.3517, 0.1994], ["C", "2i", 0.2139, 0.6769, 0.4915], ["C", "2i", 0.2412, 0.6415, 0.2594], ["C", "2i", 0.2602, 0.1835, 0.0172], ["C", "2i", 0.2819, 0.4332, 0.2965], ["C", "2i", 0.3314, 0.2531, 0.1064], ["C", "2i", 0.3599, 0.6772, 0.1424], ["H", "2i", 0.0147, 0.1534, 0.952], ["H", "2i", 0.0289, 0.9713, 0.3451], ["H", "2i", 0.0784, 0.5426, 0.7261], ["H", "2i", 0.0648, 0.6911, 0.4933], ["H", "2i", 0.09, 0.7025, 0.2474], ["H", "2i", 0.2033, 0.6755, 0.8786], ["H", "2i", 0.2182, 0.0127, 0.4121], ["H", "2i", 0.2023, 0.4136, 0.3856], ["H", "2i", 0.2306, 0.9942, 0.2492], ["H", "2i", 0.2349, 0.7657, 0.5557], ["H", "2i", 0.2983, 0.5334, 0.5158], ["H", "2i", 0.3173, 0.8236, 0.1072], ["H", "2i", 0.3536, 0.1106, 0.9429], ["H", "2i", 0.3429, 0.5987, 0.0697], ["H", "2i", 0.4183, 0.722, 0.3605], ["H", "2i", 0.4815, 0.2305, 0.105], ["H", "2i", 0.509, 0.6311, 0.1599], ["H", "2i", 0.492, 0.7785, 0.6653], ["O", "2i", 0.4777, 0.3545, 0.31], ["N", "2i", 0.2748, 0.741, 0.3635], ["I", "2i", 0.3102, 0.1455, 0.6461]], "relaxed_in": "r²SCAN+rVV10", "starting_structure": "a measured one from the Crystallography Open Database"}, "ground_state": {"method": "r²SCAN+rVV10", "program": "our DFT code", "energy_above_hull_meV_per_atom": 127, "magnetic_order": "none"}, "notes_on_the_results": {"notes": ["What a shell has below the lowest energy that is counted, as in the 2s bands of N, O and F, is left out, so its count can be short. That limit may run through a band here, so the marks and centres of N 2p may depend on it."]}, "run_times": {"this_property": ["Our DFT code, r²SCAN+rVV10 single point with density of states (64 atoms, 48 k-points, 384-point k-mesh for the density of states): 5.4 min on 16 vCPUs (Intel Xeon)."]}}